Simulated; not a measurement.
{"material": "ScPt on diamond(001)", "family": "contacts to diamond", "design": {"semiconductor": "diamond", "face": "(001)", "contact": "ScPt", "termination": null}, "name": "ScPt on diamond(001)", "semiconductor": "diamond", "semiconductor_face": "(001)", "contact": "ScPt", "contact_structure": "relaxed from COD 1523662", "contact_space_group": "Pm-3m", "spin": "none, so any magnetic order is left out", "terminating_element": null, "segregated_element": null, "method": "Periodic cells of alternating semiconductor and contact, each with two interfaces and its own orientation of the contact, which takes the strain. The learned potential PET-MAD chose each cell's endings and arrangement. Our DFT code then relaxed all but the semiconductor's middle in r²SCAN (PAW, 480 eV). A barrier joins r²SCAN's Fermi level to the bulk's HSE06 band edges through the electrostatic potential in that middle, with spin–orbit coupling in the valence edge. It and the interface energy are means of the cell's two interfaces. The interface energy is against the bulk semiconductor and the strained contact, whose strain energy is the learned potential's, at the chemical potentials given, which are in the middle of any range that is left free, and against the pure element for any added atoms. That with no reservoir has each cell at the potentials that favour it least, of those that the two crystals allow. A relaxation has settled once its forces are under 0.12 eV/Å and the next step promises under 0.03 eV, or once they are under 0.35 eV/Å and two steps have gained under 0.03 eV.", "check_against_measurements": {"summary": "This method failed its comparison with measurements on such contacts. Against published hole barriers of 38 contacts on bare or terminated diamond, it was 0.62 eV off (root mean square), and 0.31 eV too high on average. The difference between two contacts or terminations was 0.66 eV off, which ties with the 0.67 eV of predicting none. Compounds and interface energies are unchecked. That comparison came before terminated faces were made to keep their order, and a rerun of most of those cases was no better. The calculated gap is 5.30 eV, against a measured 5.47 (as quoted by Baumann and Nemanich, Journal of Applied Physics 83, 2072, 1998). So these values are this method's, and aren't known to be a real contact's.", "properties": {}}, "notes": ["every interface is clean and at 0 K; the search lets the outer 3 to 4 Å of each crystal mix, which for a reactive metal can take up most or all of the contact, as that may be only 11 Å thick", "the search is short and can miss the lowest arrangement, and the barriers have no image lowering or band bending", "the k-mesh is shifted to leave out the zone's centre, so states at a band's very edge aren't sampled; a negative barrier means that the Fermi level lies in the band, and its size is rough", "VASP supplied the band edges' small steps from the k-mesh to the true extrema, and the spin–orbit shift"], "electron_barrier_eV": 4.28, "hole_barrier_eV": 1.02, "hse06_band_gap_eV": 5.3, "interface_energy_J_per_m2": 3.2, "interface_energy_with_no_reservoir_J_per_m2": 4.38, "values_are": "means over the cells", "cells_without_a_result": 0, "barrier_standard_error_eV": 0.1, "barrier_standard_error_is": "from the 0.14 eV by which such a contact's cells usually scatter", "chemical_potentials_against_the_elements_eV": {"C": 0.0, "Sc": -1.32, "Pt": -1.32}, "cells": [{"contact_face": "(100)", "contact_strains_percent": [2.8, 2.8], "area_angstrom2": 57.1, "formula": "C180Pt20Sc27", "electron_barrier_eV": 4.36, "hole_barrier_eV": 0.93, "interface_energy_J_per_m2": 3.14, "k_mesh": [4, 4, 1], "largest_force_eV_per_angstrom": 0.264, "relaxation_settled": true, "thickest_mixed_layer_angstrom": 0.0, "contact_atoms": 47, "contact_atoms_over_3.6_angstrom_from_the_semiconductors": 33, "structure_from_the_learned_potential": {"lattice_angstrom": [[7.553, 0.0, 0.0], [0.0, 7.553, 0.0], [-2.746, -2.056, 33.117]], "species": ["Sc", "Sc", "Sc", "Sc", "Sc", "Pt", "Pt", "Pt", "Pt", "Pt", "Sc", "Sc", "Sc", "Sc", "Sc", "Sc", "C", "C", "C", "C", "C", "C", "C", "C", "C", "C", "C", "C", "C", "C", "C", "C", "C", "C", "C", "C", "C", "C", "C", "C", "C", "C", "C", "C", "C", "C", "C", "C", "C", "C", "C", "C", "C", "C", "C", "C", "C", "C", "C", "C", "C", "C", "C", "C", "C", "C", "C", "C", "C", "C", "C", "C", "C", "C", "C", "C", "C", "C", "C", "C", "C", "C", "C", "C", "C", "C", "C", "C", "C", "C", "C", "C", "C", "C", "C", "C", "C", "C", "C", "C", "C", "C", "C", "C", "C", "C", "C", "C", "C", "C", "C", "C", "C", "C", "C", "C", "C", "C", "C", "C", "C", "C", "C", "C", "C", "C", "C", "C", "C", "C", "C", "C", "C", "C", "C", "C", "C", "C", "C", "C", "C", "C", "C", "C", "C", "C", "C", "C", "C", "C", "C", "C", "C", "C", "C", "C", "C", "C", "C", "C", "C", "C", "C", "C", "C", "C", "C", "C", "C", "C", "C", "C", "C", "C", "C", "C", "C", "C", "C", "C", "C", "C", "C", "C", "C", "C", "C", "C", "C", "C", "C", "C", "C", "C", "C", "C", "Sc", "Sc", "Sc", "Sc", "Sc", "Sc", "Pt", "Pt", "Pt", "Pt", "Pt", "Sc", "Sc", "Sc", "Sc", "Sc", "Pt", "Pt", "Pt", "Pt", "Pt", "Sc", "Sc", "Sc", "Sc", "Sc", "Pt", "Pt", "Pt", "Pt", "Pt"], "cartesian_positions_angstrom": [[5.035, 5.028, -14.061], [3.53, 0.613, -13.748], [6.554, 1.909, -13.689], [1.953, 3.559, -13.715], [0.565, 6.561, -13.685], [3.028, 5.794, -12.5], [4.345, 2.945, -12.508], [5.702, 7.124, -12.497], [7.04, 4.305, -12.485], [1.299, 1.3, -12.304], [1.27, 5.036, -10.64], [5.038, 5.033, -10.592], [7.157, 2.648, -10.232], [2.932, 7.429, -10.241], [7.162, 7.449, -10.199], [2.919, 2.62, -10.189], [1.264, 1.259, -9.03], [1.271, 6.334, -8.995], [1.258, 3.736, -8.999], [5.849, 1.264, -8.848], [4.228, 1.253, -8.844], [5.842, 3.795, -8.797], [4.234, 6.278, -8.8], [4.234, 3.791, -8.782], [5.843, 6.281, -8.789], [1.258, 5.031, -8.165], [1.264, 0.008, -8.131], [1.259, 2.516, -8.132], [6.192, 2.519, -7.994], [3.887, 0.001, -7.997], [6.193, 0.013, -7.99], [3.878, 2.504, -7.99], [6.19, 5.036, -7.971], [3.889, 5.04, -7.974], [7.53, 5.034, -7.19], [2.546, 5.039, -7.197], [7.528, 7.561, -7.165], [2.554, 7.55, -7.171], [7.529, 2.508, -7.161], [2.541, 2.507, -7.164], [5.036, 2.511, -7.001], [5.034, 0.006, -6.998], [5.04, 5.034, -6.98], [7.548, 1.256, -6.259], [7.545, 3.771, -6.277], [2.529, 6.292, -6.275], [2.522, 1.251, -6.263], [2.527, 3.773, -6.279], [7.552, 6.297, -6.28], [5.034, 1.259, -6.156], [5.041, 6.29, -6.16], [5.032, 3.775, -6.153], [1.254, 1.254, -5.366], [1.264, 6.283, -5.375], [1.26, 3.777, -5.384], [3.762, 1.253, -5.316], [3.76, 3.772, -5.319], [6.31, 1.257, -5.324], [6.308, 3.768, -5.323], [6.313, 6.292, -5.321], [3.768, 6.293, -5.326], [1.258, 2.521, -4.471], [1.26, 5.026, -4.469], [1.262, -0.008, -4.468], [3.761, 5.033, -4.442], [3.762, 2.515, -4.438], [6.308, 5.03, -4.44], [3.764, -0.008, -4.44], [6.31, 7.554, -4.438], [6.312, 2.513, -4.438], [0.0, 0.0, -3.561], [0.0, 2.518, -3.561], [0.0, 5.036, -3.561], [2.518, 0.0, -3.561], [2.518, 2.518, -3.561], [2.518, 5.036, -3.561], [5.036, 0.0, -3.561], [5.036, 2.518, -3.561], [5.036, 5.036, -3.561], [0.0, 1.259, -2.67], [0.0, 3.777, -2.67], [0.0, 6.294, -2.67], [2.518, 1.259, -2.67], [2.518, 3.777, -2.67], [2.518, 6.294, -2.67], [5.036, 1.259, -2.67], [5.036, 3.777, -2.67], [5.036, 6.294, -2.67], [1.259, 6.294, -1.78], [1.259, 1.259, -1.78], [1.259, 3.777, -1.78], [3.777, 6.294, -1.78], [3.777, 1.259, -1.78], [3.777, 3.777, -1.78], [6.294, 6.294, -1.78], [6.294, 1.259, -1.78], [6.294, 3.777, -1.78], [1.259, 7.553, -0.89], [1.259, 2.518, -0.89], [1.259, 5.036, -0.89], [3.777, 7.553, -0.89], [3.777, 2.518, -0.89], [3.777, 5.036, -0.89], [6.294, 7.553, -0.89], [6.294, 2.518, -0.89], [6.294, 5.036, -0.89], [2.518, 5.036, 0.0], [2.518, 0.0, 0.0], [2.518, 2.518, 0.0], [5.036, 5.036, 0.0], [5.036, 0.0, 0.0], [5.036, 2.518, 0.0], [7.553, 5.036, 0.0], [7.553, 0.0, 0.0], [7.553, 2.518, 0.0], [2.518, 6.294, 0.89], [2.518, 1.259, 0.89], [2.518, 3.777, 0.89], [5.036, 6.294, 0.89], [5.036, 1.259, 0.89], [5.036, 3.777, 0.89], [7.553, 6.294, 0.89], [7.553, 1.259, 0.89], [7.553, 3.777, 0.89], [3.777, 3.777, 1.78], [3.777, 6.294, 1.78], [3.777, 1.259, 1.78], [6.294, 3.777, 1.78], [6.294, 6.294, 1.78], [6.294, 1.259, 1.78], [1.259, 3.777, 1.78], [1.259, 6.294, 1.78], [1.259, 1.259, 1.78], [3.777, 5.036, 2.67], [3.777, 7.553, 2.67], [3.777, 2.518, 2.67], [6.294, 5.036, 2.67], [6.294, 7.553, 2.67], [6.294, 2.518, 2.67], [1.259, 5.036, 2.67], [1.259, 7.553, 2.67], [1.259, 2.518, 2.67], [5.036, 2.518, 3.561], [5.036, 5.036, 3.561], [5.036, 0.0, 3.561], [7.553, 2.518, 3.561], [7.553, 5.036, 3.561], [7.553, 0.0, 3.561], [2.518, 2.518, 3.561], [2.518, 5.036, 3.561], [2.518, 0.0, 3.561], [5.048, 3.778, 4.432], [2.507, 3.778, 4.428], [5.044, 6.295, 4.43], [2.509, 1.261, 4.436], [5.051, 1.255, 4.429], [2.507, 6.289, 4.432], [7.556, 3.774, 4.469], [-0.004, 1.261, 4.487], [0.003, 6.296, 4.477], [3.776, 3.78, 5.273], [3.777, 6.294, 5.268], [3.784, 1.26, 5.266], [1.268, 3.773, 5.377], [6.291, 3.77, 5.37], [6.288, 6.294, 5.384], [1.267, 1.26, 5.377], [1.267, 6.297, 5.388], [6.281, 1.258, 5.389], [3.777, -0.001, 6.094], [3.776, 2.521, 6.117], [3.769, 5.037, 6.115], [1.293, 2.516, 6.275], [1.285, 5.03, 6.278], [6.264, 2.524, 6.271], [6.269, 5.024, 6.268], [1.29, 7.567, 6.299], [6.265, 7.555, 6.304], [2.62, 7.558, 7.084], [4.93, 0.006, 7.083], [4.936, 2.524, 7.103], [2.619, 5.036, 7.106], [4.927, 5.026, 7.101], [2.623, 2.523, 7.108], [-0.003, 5.02, 7.235], [-0.002, 2.514, 7.227], [0.004, 7.544, 7.259], [2.968, 6.314, 7.901], [4.583, 1.244, 7.902], [2.971, 1.245, 7.908], [4.582, 6.31, 7.903], [4.586, 3.776, 7.958], [2.958, 3.777, 7.954], [-0.007, 6.248, 8.095], [0.006, 1.291, 8.094], [-0.002, 3.768, 8.132], [1.654, 5.134, 9.306], [5.904, 2.41, 9.302], [1.659, 2.389, 9.34], [5.894, 5.16, 9.344], [3.774, 0.0, 9.701], [0.009, 7.548, 9.739], [-0.002, 3.785, 11.424], [5.789, 6.818, 11.597], [4.469, 2.1, 11.62], [3.102, 5.475, 11.616], [1.771, 0.746, 11.604], [6.868, 1.499, 12.812], [0.699, 6.051, 12.808], [5.292, 4.439, 12.851], [2.27, 3.137, 12.809], [3.786, 0.019, 13.173], [1.464, 0.719, 14.578], [6.085, 6.774, 14.591], [3.049, 5.248, 14.616], [-0.028, 3.761, 14.561], [4.596, 2.321, 14.635], [6.812, 1.494, 16.111], [3.799, 0.017, 16.228], [0.777, 5.994, 16.087], [5.295, 4.551, 16.142], [2.269, 2.978, 16.002], [1.475, 0.674, 17.597], [6.092, 6.784, 17.67], [3.029, 5.299, 17.615], [-0.012, 3.771, 17.635], [4.611, 2.28, 17.654]]}, "structure_relaxed_in_r2scan": {"lattice_angstrom": [[7.553, 0.0, 0.0], [0.0, 7.553, 0.0], [-2.749, -2.045, 33.122]], "species": ["Sc", "Sc", "Sc", "Sc", "Sc", "Pt", "Pt", "Pt", "Pt", "Pt", "Sc", "Sc", "Sc", "Sc", "Sc", "Sc", "C", "C", "C", "C", "C", "C", "C", "C", "C", "C", "C", "C", "C", "C", "C", "C", "C", "C", "C", "C", "C", "C", "C", "C", "C", "C", "C", "C", "C", "C", "C", "C", "C", "C", "C", "C", "C", "C", "C", "C", "C", "C", "C", "C", "C", "C", "C", "C", "C", "C", "C", "C", "C", "C", "C", "C", "C", "C", "C", "C", "C", "C", "C", "C", "C", "C", "C", "C", "C", "C", "C", "C", "C", "C", "C", "C", "C", "C", "C", "C", "C", "C", "C", "C", "C", "C", "C", "C", "C", "C", "C", "C", "C", "C", "C", "C", "C", "C", "C", "C", "C", "C", "C", "C", "C", "C", "C", "C", "C", "C", "C", "C", "C", "C", "C", "C", "C", "C", "C", "C", "C", "C", "C", "C", "C", "C", "C", "C", "C", "C", "C", "C", "C", "C", "C", "C", "C", "C", "C", "C", "C", "C", "C", "C", "C", "C", "C", "C", "C", "C", "C", "C", "C", "C", "C", "C", "C", "C", "C", "C", "C", "C", "C", "C", "C", "C", "C", "C", "C", "C", "C", "C", "C", "C", "C", "C", "C", "C", "C", "C", "Sc", "Sc", "Sc", "Sc", "Sc", "Sc", "Pt", "Pt", "Pt", "Pt", "Pt", "Sc", "Sc", "Sc", "Sc", "Sc", "Pt", "Pt", "Pt", "Pt", "Pt", "Sc", "Sc", "Sc", "Sc", "Sc", "Pt", "Pt", "Pt", "Pt", "Pt"], "cartesian_positions_angstrom": [[5.034, 5.033, -14.006], [3.525, 0.602, -13.782], [6.556, 1.931, -13.73], [1.966, 3.562, -13.744], [0.552, 6.557, -13.729], [2.996, 5.812, -12.507], [4.338, 2.903, -12.503], [5.718, 7.168, -12.494], [7.074, 4.295, -12.5], [1.296, 1.297, -12.369], [1.269, 5.037, -10.622], [5.036, 5.036, -10.572], [7.126, 2.656, -10.209], [2.952, 7.427, -10.213], [7.141, 7.454, -10.164], [2.93, 2.619, -10.162], [1.26, 1.261, -9.015], [1.266, 6.345, -8.996], [1.252, 3.734, -8.993], [5.852, 1.263, -8.831], [4.222, 1.262, -8.83], [5.842, 3.799, -8.796], [4.228, 6.278, -8.796], [4.223, 3.804, -8.796], [5.849, 6.272, -8.796], [1.261, 5.04, -8.154], [1.256, 0.018, -8.113], [1.259, 2.506, -8.112], [6.19, 2.52, -7.98], [3.881, 0.005, -7.981], [6.19, 0.002, -7.977], [3.88, 2.522, -7.978], [6.196, 5.036, -7.968], [3.876, 5.04, -7.97], [7.535, 5.031, -7.203], [2.539, 5.031, -7.202], [7.528, 7.555, -7.17], [2.542, 7.555, -7.175], [7.527, 2.514, -7.171], [2.542, 2.515, -7.172], [5.035, 2.512, -6.994], [5.034, -0.001, -6.994], [5.035, 5.031, -6.984], [7.54, 1.258, -6.269], [7.544, 3.778, -6.278], [2.528, 6.289, -6.285], [2.527, 1.258, -6.272], [2.522, 3.778, -6.277], [7.549, 6.288, -6.283], [5.033, 1.256, -6.15], [5.038, 6.29, -6.152], [5.032, 3.773, -6.149], [1.257, 1.251, -5.38], [1.263, 6.289, -5.388], [1.256, 3.774, -5.381], [3.76, 1.253, -5.316], [3.759, 3.772, -5.318], [6.305, 1.255, -5.317], [6.306, 3.771, -5.321], [6.312, 6.292, -5.324], [3.763, 6.295, -5.325], [1.259, 2.511, -4.474], [1.258, 5.034, -4.474], [1.259, -0.008, -4.474], [3.763, 5.036, -4.442], [3.762, 2.513, -4.438], [6.309, 5.033, -4.441], [3.762, -0.006, -4.436], [6.309, 7.548, -4.438], [6.309, 2.514, -4.438], [0.0, 0.0, -3.561], [0.0, 2.518, -3.561], [0.0, 5.036, -3.561], [2.518, 0.0, -3.561], [2.518, 2.518, -3.561], [2.518, 5.036, -3.561], [5.036, 0.0, -3.561], [5.036, 2.518, -3.561], [5.036, 5.036, -3.561], [0.0, 1.259, -2.67], [0.0, 3.777, -2.67], [0.0, 6.294, -2.67], [2.518, 1.259, -2.67], [2.518, 3.777, -2.67], [2.518, 6.294, -2.67], [5.036, 1.259, -2.67], [5.036, 3.777, -2.67], [5.036, 6.294, -2.67], [1.259, 6.294, -1.78], [1.259, 1.259, -1.78], [1.259, 3.777, -1.78], [3.777, 6.294, -1.78], [3.777, 1.259, -1.78], [3.777, 3.777, -1.78], [6.294, 6.294, -1.78], [6.294, 1.259, -1.78], [6.294, 3.777, -1.78], [1.259, 7.553, -0.89], [1.259, 2.518, -0.89], [1.259, 5.036, -0.89], [3.777, 7.553, -0.89], [3.777, 2.518, -0.89], [3.777, 5.036, -0.89], [6.294, 7.553, -0.89], [6.294, 2.518, -0.89], [6.294, 5.036, -0.89], [2.518, 5.036, 0.0], [2.518, 0.0, 0.0], [2.518, 2.518, 0.0], [5.036, 5.036, 0.0], [5.036, 0.0, 0.0], [5.036, 2.518, 0.0], [7.553, 5.036, 0.0], [7.553, 0.0, 0.0], [7.553, 2.518, 0.0], [2.518, 6.294, 0.89], [2.518, 1.259, 0.89], [2.518, 3.777, 0.89], [5.036, 6.294, 0.89], [5.036, 1.259, 0.89], [5.036, 3.777, 0.89], [7.553, 6.294, 0.89], [7.553, 1.259, 0.89], [7.553, 3.777, 0.89], [3.777, 3.777, 1.78], [3.777, 6.294, 1.78], [3.777, 1.259, 1.78], [6.294, 3.777, 1.78], [6.294, 6.294, 1.78], [6.294, 1.259, 1.78], [1.259, 3.777, 1.78], [1.259, 6.294, 1.78], [1.259, 1.259, 1.78], [3.777, 5.036, 2.67], [3.777, 7.553, 2.67], [3.777, 2.518, 2.67], [6.294, 5.036, 2.67], [6.294, 7.553, 2.67], [6.294, 2.518, 2.67], [1.259, 5.036, 2.67], [1.259, 7.553, 2.67], [1.259, 2.518, 2.67], [5.036, 2.518, 3.561], [5.036, 5.036, 3.561], [5.036, 0.0, 3.561], [7.553, 2.518, 3.561], [7.553, 5.036, 3.561], [7.553, 0.0, 3.561], [2.518, 2.518, 3.561], [2.518, 5.036, 3.561], [2.518, 0.0, 3.561], [5.044, 3.777, 4.436], [2.514, 3.776, 4.434], [5.048, 6.294, 4.439], [2.513, 1.26, 4.438], [5.048, 1.259, 4.439], [2.512, 6.294, 4.438], [7.557, 3.777, 4.476], [0.001, 1.258, 4.479], [-0.0, 6.295, 4.48], [3.779, 3.776, 5.275], [3.779, 6.291, 5.268], [3.78, 1.259, 5.271], [1.272, 3.774, 5.376], [6.288, 3.776, 5.375], [6.292, 6.299, 5.387], [1.266, 1.262, 5.381], [1.265, 6.298, 5.382], [6.293, 1.26, 5.386], [3.777, -0.003, 6.098], [3.775, 2.518, 6.116], [3.779, 5.034, 6.116], [1.28, 2.52, 6.286], [1.282, 5.033, 6.279], [6.267, 2.523, 6.282], [6.271, 5.032, 6.28], [1.282, 7.558, 6.304], [6.274, 7.557, 6.31], [2.617, 7.555, 7.082], [4.935, -0.004, 7.084], [4.931, 2.519, 7.096], [2.62, 5.035, 7.093], [4.935, 5.036, 7.096], [2.619, 2.519, 7.096], [0.001, 5.02, 7.222], [-0.005, 2.535, 7.223], [0.003, 7.555, 7.26], [2.963, 6.318, 7.91], [4.591, 1.234, 7.91], [2.967, 1.239, 7.912], [4.586, 6.313, 7.914], [4.593, 3.781, 7.947], [2.96, 3.775, 7.947], [-0.007, 6.248, 8.103], [0.006, 1.307, 8.103], [-0.001, 3.777, 8.126], [1.669, 5.137, 9.278], [5.882, 2.42, 9.276], [1.685, 2.385, 9.321], [5.864, 5.166, 9.327], [3.777, 0.004, 9.685], [-0.004, 7.554, 9.73], [-0.022, 3.774, 11.486], [5.819, 6.79, 11.618], [4.473, 2.143, 11.616], [3.094, 5.432, 11.61], [1.739, 0.754, 11.613], [6.849, 1.492, 12.851], [0.71, 6.05, 12.846], [5.288, 4.446, 12.893], [2.259, 3.117, 12.846], [3.781, 0.014, 13.119], [1.489, 0.754, 14.593], [6.055, 6.767, 14.604], [3.014, 5.264, 14.616], [0.004, 3.771, 14.559], [4.585, 2.288, 14.633], [6.809, 1.502, 16.116], [3.788, 0.004, 16.203], [0.764, 6.023, 16.098], [5.3, 4.534, 16.138], [2.276, 3.0, 16.033], [1.48, 0.716, 17.601], [6.057, 6.783, 17.676], [3.052, 5.294, 17.621], [0.011, 3.792, 17.63], [4.577, 2.252, 17.642]]}}, {"contact_face": "(100)", "contact_strains_percent": [-3.0, -3.0], "area_angstrom2": 50.7, "formula": "C176Pt20Sc25", "electron_barrier_eV": 4.19, "hole_barrier_eV": 1.11, "interface_energy_J_per_m2": 3.27, "k_mesh": [4, 4, 1], "largest_force_eV_per_angstrom": 0.256, "relaxation_settled": true, "thickest_mixed_layer_angstrom": 0.0, "contact_atoms": 45, "contact_atoms_over_3.6_angstrom_from_the_semiconductors": 33, "structure_from_the_learned_potential": {"lattice_angstrom": [[5.035, 5.035, 0.0], [-5.035, 5.035, 0.0], [2.659, 2.092, 35.859]], "species": ["Pt", "Pt", "Pt", "Pt", "Pt", "Sc", "Sc", "Sc", "Sc", "Sc", "C", "C", "C", "C", "C", "C", "C", "C", "C", "C", "C", "C", "C", "C", "C", "C", "C", "C", "C", "C", "C", "C", "C", "C", "C", "C", "C", "C", "C", "C", "C", "C", "C", "C", "C", "C", "C", "C", "C", "C", "C", "C", "C", "C", "C", "C", "C", "C", "C", "C", "C", "C", "C", "C", "C", "C", "C", "C", "C", "C", "C", "C", "C", "C", "C", "C", "C", "C", "C", "C", "C", "C", "C", "C", "C", "C", "C", "C", "C", "C", "C", "C", "C", "C", "C", "C", "C", "C", "C", "C", "C", "C", "C", "C", "C", "C", "C", "C", "C", "C", "C", "C", "C", "C", "C", "C", "C", "C", "C", "C", "C", "C", "C", "C", "C", "C", "C", "C", "C", "C", "C", "C", "C", "C", "C", "C", "C", "C", "C", "C", "C", "C", "C", "C", "C", "C", "C", "C", "C", "C", "C", "C", "C", "C", "C", "C", "C", "C", "C", "C", "C", "C", "C", "C", "C", "C", "C", "C", "C", "C", "C", "C", "C", "C", "C", "C", "C", "C", "C", "C", "C", "C", "C", "C", "C", "C", "Sc", "Sc", "Sc", "Sc", "Sc", "Pt", "Pt", "Pt", "Pt", "Pt", "Sc", "Sc", "Sc", "Sc", "Sc", "Pt", "Pt", "Pt", "Pt", "Pt", "Sc", "Sc", "Sc", "Sc", "Sc", "Pt", "Pt", "Pt", "Pt", "Pt", "Sc", "Sc", "Sc", "Sc", "Sc"], "cartesian_positions_angstrom": [[0.706, 6.013, -13.445], [-0.141, 2.936, -13.363], [-3.21, 3.713, -13.232], [-2.236, 7.205, -13.263], [3.861, 5.077, -13.237], [1.665, 4.279, -11.59], [-4.03, 5.758, -11.589], [-0.254, 7.886, -11.51], [-1.236, 5.073, -11.505], [-1.696, 2.164, -11.237], [0.02, 9.269, -9.77], [2.482, 5.818, -9.751], [-0.002, 4.194, -9.754], [-2.528, 5.84, -9.744], [-0.014, 5.925, -9.756], [-0.047, 0.874, -9.719], [-2.506, 4.167, -9.716], [2.546, 4.175, -9.697], [-3.788, 6.206, -8.925], [-3.777, 3.869, -8.925], [1.239, 6.2, -8.926], [1.258, 3.85, -8.926], [-1.272, 6.202, -8.919], [3.788, 3.878, -8.912], [3.756, 6.199, -8.908], [-1.25, 3.869, -8.898], [1.256, 2.515, -8.098], [1.252, 7.551, -8.101], [-1.259, 2.515, -8.079], [-1.263, 7.557, -8.091], [-3.779, 5.031, -7.92], [1.24, 5.034, -7.92], [-1.262, 5.042, -7.908], [3.773, 5.038, -7.902], [-0.004, 7.545, -7.17], [0.002, 2.51, -7.162], [2.514, 2.52, -7.168], [-2.529, 2.521, -7.164], [-0.006, 5.036, -7.067], [-0.004, 0.001, -7.064], [-2.526, 5.035, -7.071], [2.506, 5.039, -7.064], [-0.004, 6.304, -6.229], [-0.005, 8.802, -6.232], [-2.521, 6.304, -6.226], [2.514, 6.303, -6.219], [0.001, 1.265, -6.222], [-0.002, 3.769, -6.23], [2.506, 3.769, -6.226], [-2.524, 3.767, -6.227], [1.255, 1.272, -5.336], [1.251, 6.306, -5.34], [-1.262, 1.272, -5.334], [-1.263, 6.307, -5.331], [-1.264, 8.802, -5.338], [-1.264, 3.76, -5.338], [1.255, 8.802, -5.34], [1.252, 3.764, -5.338], [3.78, 5.036, -4.458], [-1.256, 5.032, -4.45], [1.256, 5.035, -4.451], [-3.777, 5.038, -4.452], [-1.255, 7.559, -4.447], [-1.262, 2.516, -4.443], [1.256, 2.516, -4.444], [1.262, 7.553, -4.447], [0.0, 0.0, -3.561], [0.0, 2.518, -3.561], [-2.518, 2.518, -3.561], [-2.518, 5.036, -3.561], [2.518, 2.518, -3.561], [2.518, 5.036, -3.561], [0.0, 5.036, -3.561], [0.0, 7.553, -3.561], [0.0, 1.259, -2.67], [0.0, 3.777, -2.67], [-2.518, 3.777, -2.67], [-2.518, 6.294, -2.67], [2.518, 3.777, -2.67], [2.518, 6.294, -2.67], [0.0, 6.294, -2.67], [0.0, 8.812, -2.67], [-3.777, 3.777, -1.78], [1.259, 1.259, -1.78], [-1.259, 1.259, -1.78], [-1.259, 3.777, -1.78], [-1.259, 6.294, -1.78], [3.777, 3.777, -1.78], [1.259, 3.777, -1.78], [1.259, 6.294, -1.78], [-3.777, 5.036, -0.89], [1.259, 2.518, -0.89], [-1.259, 2.518, -0.89], [-1.259, 5.036, -0.89], [-1.259, 7.553, -0.89], [3.777, 5.036, -0.89], [1.259, 5.036, -0.89], [1.259, 7.553, -0.89], [-2.518, 2.518, 0.0], [-2.518, 5.036, 0.0], [0.0, 0.0, 0.0], [0.0, 2.518, 0.0], [0.0, 5.036, 0.0], [0.0, 7.553, 0.0], [2.518, 2.518, 0.0], [2.518, 5.036, 0.0], [-2.518, 3.777, 0.89], [-2.518, 6.294, 0.89], [0.0, 1.259, 0.89], [0.0, 3.777, 0.89], [0.0, 6.294, 0.89], [0.0, 8.812, 0.89], [2.518, 3.777, 0.89], [2.518, 6.294, 0.89], [-1.259, 1.259, 1.78], [-1.259, 3.777, 1.78], [-3.777, 3.777, 1.78], [1.259, 1.259, 1.78], [1.259, 3.777, 1.78], [1.259, 6.294, 1.78], [-1.259, 6.294, 1.78], [3.777, 3.777, 1.78], [-1.259, 2.518, 2.67], [-1.259, 5.036, 2.67], [-3.777, 5.036, 2.67], [1.259, 2.518, 2.67], [1.259, 5.036, 2.67], [1.259, 7.553, 2.67], [-1.259, 7.553, 2.67], [3.777, 5.036, 2.67], [0.0, 0.0, 3.561], [0.0, 2.518, 3.561], [-2.518, 2.518, 3.561], [-2.518, 5.036, 3.561], [2.518, 2.518, 3.561], [2.518, 5.036, 3.561], [0.0, 5.036, 3.561], [0.0, 7.553, 3.561], [-0.003, 3.761, 4.45], [-0.003, 1.274, 4.442], [2.516, 3.763, 4.45], [-0.004, 6.309, 4.447], [-2.515, 3.767, 4.451], [-2.516, 6.303, 4.449], [2.525, 6.308, 4.451], [-0.005, 8.799, 4.448], [-1.259, 6.304, 5.342], [1.255, 3.765, 5.335], [1.26, 1.268, 5.332], [1.258, 8.799, 5.337], [-1.262, 8.796, 5.344], [1.256, 6.302, 5.333], [-1.263, 3.753, 5.35], [-1.254, 1.26, 5.34], [-3.778, 5.035, 6.177], [1.252, 5.028, 6.173], [-1.259, 5.03, 6.188], [3.782, 5.032, 6.184], [-1.26, 7.55, 6.284], [1.254, 2.518, 6.271], [1.256, 7.551, 6.281], [-1.264, 2.501, 6.291], [2.51, 5.03, 7.019], [-2.523, 5.019, 7.021], [-5.022, 5.033, 7.033], [-0.004, 5.035, 7.034], [-2.526, 7.55, 7.185], [2.51, 7.552, 7.211], [0.002, 2.514, 7.212], [-0.003, 7.556, 7.211], [2.495, 6.196, 8.02], [2.526, 3.859, 8.015], [-2.533, 6.201, 8.005], [-2.508, 3.86, 8.029], [-0.006, 1.173, 8.037], [0.02, 8.908, 8.034], [-0.01, 6.203, 8.026], [0.004, 3.858, 8.036], [3.735, 5.898, 8.808], [-1.276, 5.902, 8.832], [1.297, 4.155, 8.834], [-1.256, 4.23, 8.855], [-3.762, 4.144, 8.863], [-3.779, 5.869, 8.864], [3.804, 4.25, 8.857], [1.228, 5.834, 8.876], [-2.097, 7.909, 10.35], [-2.55, 5.003, 10.627], [1.48, 7.224, 10.62], [0.242, 4.311, 10.701], [-0.424, 0.762, 10.706], [2.415, 4.992, 12.354], [-1.565, 2.853, 12.367], [-0.592, 6.346, 12.349], [1.382, 2.099, 12.475], [0.531, 9.092, 12.564], [-0.564, 1.002, 14.116], [-1.612, 8.126, 14.083], [-2.52, 5.076, 14.05], [1.468, 7.053, 14.086], [0.381, 4.108, 14.049], [1.422, 2.054, 15.741], [0.481, 9.075, 15.769], [-0.578, 6.11, 15.808], [-1.559, 3.064, 15.783], [2.415, 5.059, 15.798], [-0.569, 1.043, 17.486], [-1.571, 8.104, 17.483], [-2.591, 5.078, 17.469], [1.453, 7.08, 17.504], [0.434, 4.053, 17.491], [1.479, 2.064, 19.177], [0.42, 9.098, 19.196], [-0.561, 6.051, 19.164], [-1.62, 3.084, 19.203], [2.477, 5.071, 19.233], [-0.572, 1.086, 20.858], [-1.519, 8.047, 20.923], [-2.602, 5.102, 20.886], [1.384, 7.079, 20.922], [0.477, 4.032, 20.89]]}, "structure_relaxed_in_r2scan": {"lattice_angstrom": [[5.035, 5.035, 0.0], [-5.035, 5.035, 0.0], [2.897, 2.0, 35.693]], "species": ["Pt", "Pt", "Pt", "Pt", "Pt", "Sc", "Sc", "Sc", "Sc", "Sc", "C", "C", "C", "C", "C", "C", "C", "C", "C", "C", "C", "C", "C", "C", "C", "C", "C", "C", "C", "C", "C", "C", "C", "C", "C", "C", "C", "C", "C", "C", "C", "C", "C", "C", "C", "C", "C", "C", "C", "C", "C", "C", "C", "C", "C", "C", "C", "C", "C", "C", "C", "C", "C", "C", "C", "C", "C", "C", "C", "C", "C", "C", "C", "C", "C", "C", "C", "C", "C", "C", "C", "C", "C", "C", "C", "C", "C", "C", "C", "C", "C", "C", "C", "C", "C", "C", "C", "C", "C", "C", "C", "C", "C", "C", "C", "C", "C", "C", "C", "C", "C", "C", "C", "C", "C", "C", "C", "C", "C", "C", "C", "C", "C", "C", "C", "C", "C", "C", "C", "C", "C", "C", "C", "C", "C", "C", "C", "C", "C", "C", "C", "C", "C", "C", "C", "C", "C", "C", "C", "C", "C", "C", "C", "C", "C", "C", "C", "C", "C", "C", "C", "C", "C", "C", "C", "C", "C", "C", "C", "C", "C", "C", "C", "C", "C", "C", "C", "C", "C", "C", "C", "C", "C", "C", "C", "C", "Sc", "Sc", "Sc", "Sc", "Sc", "Pt", "Pt", "Pt", "Pt", "Pt", "Sc", "Sc", "Sc", "Sc", "Sc", "Pt", "Pt", "Pt", "Pt", "Pt", "Sc", "Sc", "Sc", "Sc", "Sc", "Pt", "Pt", "Pt", "Pt", "Pt", "Sc", "Sc", "Sc", "Sc", "Sc"], "cartesian_positions_angstrom": [[0.489, 6.04, -13.444], [-0.266, 2.952, -13.322], [-3.243, 3.47, -12.869], [-2.384, 7.259, -13.322], [3.77, 5.114, -13.315], [1.615, 4.442, -11.584], [-4.094, 5.745, -11.646], [-0.562, 7.897, -11.322], [-1.293, 5.08, -11.525], [-1.59, 2.297, -10.987], [0.023, 9.3, -9.75], [2.497, 5.812, -9.75], [-0.007, 4.182, -9.774], [-2.525, 5.858, -9.762], [-0.022, 5.918, -9.768], [-0.034, 0.866, -9.707], [-2.504, 4.178, -9.737], [2.563, 4.168, -9.71], [-3.782, 6.214, -8.921], [-3.769, 3.874, -8.934], [1.245, 6.201, -8.941], [1.264, 3.848, -8.93], [-1.27, 6.207, -8.917], [3.793, 3.873, -8.899], [3.764, 6.191, -8.881], [-1.249, 3.866, -8.899], [1.259, 2.514, -8.105], [1.258, 7.554, -8.117], [-1.265, 2.514, -8.079], [-1.254, 7.555, -8.1], [-3.77, 5.037, -7.925], [1.252, 5.032, -7.939], [-1.26, 5.039, -7.92], [3.776, 5.032, -7.9], [0.004, 7.551, -7.182], [0.0, 2.518, -7.17], [2.52, 2.526, -7.178], [-2.526, 2.516, -7.173], [0.001, 5.036, -7.078], [0.005, -0.001, -7.066], [-2.518, 5.037, -7.067], [2.51, 5.03, -7.068], [-0.002, 6.309, -6.234], [0.006, 8.796, -6.23], [-2.516, 6.314, -6.233], [2.514, 6.305, -6.229], [0.007, 1.272, -6.228], [-0.003, 3.766, -6.23], [2.512, 3.762, -6.223], [-2.524, 3.76, -6.228], [1.263, 1.275, -5.339], [1.254, 6.308, -5.343], [-1.257, 1.272, -5.343], [-1.26, 6.309, -5.34], [-1.255, 8.798, -5.342], [-1.262, 3.759, -5.34], [1.258, 8.796, -5.334], [1.253, 3.762, -5.336], [3.776, 5.036, -4.456], [-1.258, 5.034, -4.458], [1.258, 5.038, -4.456], [-3.776, 5.037, -4.455], [-1.259, 7.554, -4.446], [-1.259, 2.515, -4.445], [1.259, 2.517, -4.443], [1.259, 7.549, -4.444], [0.0, 0.0, -3.561], [0.0, 2.518, -3.561], [-2.518, 2.518, -3.561], [-2.518, 5.036, -3.561], [2.518, 2.518, -3.561], [2.518, 5.036, -3.561], [0.0, 5.036, -3.561], [0.0, 7.553, -3.561], [0.0, 1.259, -2.67], [0.0, 3.777, -2.67], [-2.518, 3.777, -2.67], [-2.518, 6.294, -2.67], [2.518, 3.777, -2.67], [2.518, 6.294, -2.67], [0.0, 6.294, -2.67], [0.0, 8.812, -2.67], [-3.777, 3.777, -1.78], [1.259, 1.259, -1.78], [-1.259, 1.259, -1.78], [-1.259, 3.777, -1.78], [-1.259, 6.294, -1.78], [3.777, 3.777, -1.78], [1.259, 3.777, -1.78], [1.259, 6.294, -1.78], [-3.777, 5.036, -0.89], [1.259, 2.518, -0.89], [-1.259, 2.518, -0.89], [-1.259, 5.036, -0.89], [-1.259, 7.553, -0.89], [3.777, 5.036, -0.89], [1.259, 5.036, -0.89], [1.259, 7.553, -0.89], [-2.518, 2.518, 0.0], [-2.518, 5.036, 0.0], [0.0, 0.0, 0.0], [0.0, 2.518, 0.0], [0.0, 5.036, 0.0], [0.0, 7.553, 0.0], [2.518, 2.518, 0.0], [2.518, 5.036, 0.0], [-2.518, 3.777, 0.89], [-2.518, 6.294, 0.89], [0.0, 1.259, 0.89], [0.0, 3.777, 0.89], [0.0, 6.294, 0.89], [0.0, 8.812, 0.89], [2.518, 3.777, 0.89], [2.518, 6.294, 0.89], [-1.259, 1.259, 1.78], [-1.259, 3.777, 1.78], [-3.777, 3.777, 1.78], [1.259, 1.259, 1.78], [1.259, 3.777, 1.78], [1.259, 6.294, 1.78], [-1.259, 6.294, 1.78], [3.777, 3.777, 1.78], [-1.259, 2.518, 2.67], [-1.259, 5.036, 2.67], [-3.777, 5.036, 2.67], [1.259, 2.518, 2.67], [1.259, 5.036, 2.67], [1.259, 7.553, 2.67], [-1.259, 7.553, 2.67], [3.777, 5.036, 2.67], [0.0, 0.0, 3.561], [0.0, 2.518, 3.561], [-2.518, 2.518, 3.561], [-2.518, 5.036, 3.561], [2.518, 2.518, 3.561], [2.518, 5.036, 3.561], [0.0, 5.036, 3.561], [0.0, 7.553, 3.561], [-0.001, 3.762, 4.45], [-0.001, 1.274, 4.451], [2.519, 3.764, 4.451], [0.001, 6.308, 4.451], [-2.518, 3.763, 4.453], [-2.517, 6.308, 4.452], [2.515, 6.307, 4.453], [0.001, 8.798, 4.45], [-1.256, 6.305, 5.341], [1.256, 3.761, 5.337], [1.258, 1.266, 5.34], [1.256, 8.794, 5.342], [-1.255, 8.798, 5.34], [1.255, 6.308, 5.343], [-1.259, 3.762, 5.341], [-1.257, 1.27, 5.34], [-3.776, 5.03, 6.184], [1.253, 5.033, 6.175], [-1.26, 5.032, 6.183], [3.782, 5.036, 6.18], [-1.253, 7.551, 6.285], [1.25, 2.516, 6.28], [1.261, 7.554, 6.292], [-1.26, 2.514, 6.285], [2.515, 5.04, 7.012], [-2.521, 5.033, 7.031], [-5.026, 5.035, 7.044], [-0.006, 5.035, 7.037], [-2.519, 7.556, 7.188], [2.517, 7.55, 7.214], [-0.006, 2.516, 7.219], [0.004, 7.555, 7.222], [2.499, 6.197, 8.015], [2.528, 3.878, 7.99], [-2.529, 6.206, 8.01], [-2.505, 3.865, 8.028], [-0.006, 1.179, 8.039], [0.012, 8.906, 8.052], [-0.009, 6.2, 8.04], [0.004, 3.857, 8.03], [3.733, 5.903, 8.818], [-1.274, 5.896, 8.847], [1.293, 4.17, 8.814], [-1.253, 4.22, 8.872], [-3.757, 4.15, 8.878], [-3.773, 5.891, 8.886], [3.795, 4.259, 8.861], [1.234, 5.812, 8.863], [-2.195, 7.771, 10.101], [-2.508, 4.984, 10.632], [1.687, 7.23, 10.481], [0.289, 4.321, 10.723], [-0.403, 0.63, 10.708], [2.453, 5.035, 12.424], [-1.466, 2.852, 12.412], [-0.588, 6.547, 12.056], [1.465, 2.138, 12.43], [0.693, 9.087, 12.57], [-0.452, 0.988, 14.077], [-1.5, 8.123, 14.017], [-2.395, 5.113, 13.969], [1.505, 7.018, 14.016], [0.457, 4.091, 14.012], [1.525, 2.077, 15.696], [0.57, 9.085, 15.767], [-0.478, 6.062, 15.781], [-1.517, 3.018, 15.695], [2.529, 5.035, 15.756], [-0.482, 1.03, 17.4], [-1.474, 8.096, 17.399], [-2.497, 5.068, 17.384], [1.534, 7.059, 17.421], [0.51, 4.033, 17.402], [1.542, 2.052, 19.044], [0.567, 9.115, 19.102], [-0.488, 6.068, 19.012], [-1.538, 3.041, 19.042], [2.548, 5.012, 19.103], [-0.503, 1.065, 20.72], [-1.418, 8.041, 20.77], [-2.449, 5.109, 20.814], [1.422, 7.002, 20.848], [0.537, 4.007, 20.778]]}}], "notes_on_the_results": {"notes": ["the search could add or remove atoms at the chemical potentials given, as if from a reservoir, and the interface energy includes what that gained; had the two crystals been their only source, with pure elements left over, the same cells would give 4.38 J/m², or less if those elements reacted in turn"]}, "run_times": ["structure search with the learned potential PET-MAD, 2 runs (221 to 227 atoms): 1,227 to 1,286 s each on 16 vCPUs (AMD EPYC).", "r²SCAN relaxation in our DFT code, 2 runs (221 to 227 atoms): 380 to 542 s each on 16 vCPUs (AMD EPYC).", "r²SCAN single point in our DFT code (227 atoms): 608 s on 16 vCPUs (AMD EPYC).", "r²SCAN single point in our DFT code (221 atoms): 150 s on 16 vCPUs (AMD EPYC)."]}